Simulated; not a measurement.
{"formula": "SrMgNiH4", "space_group": "P2_13", "property": "self-trapping of a carrier as a small polaron", "of": {"carrier": "electron"}, "method": {"name": "r²SCAN supercell at one k-point, searched from several distortions in PBEsol, with the carrier's self-interaction avoided by taking its energy from an orbital of the distorted, neutral cell and its forces from a run with a twentieth of it", "program": "VASP 6.6.1, with our DFT code for the permittivities", "known_error": "In 34 cases in oxides and halides, of which only three were free holes, it agreed with measurement on whether a carrier traps itself."}, "notes": ["Only a few of the crystal's bonds and sites were distorted, so a trap elsewhere isn't ruled out.", "The remaining notes are on the crystal's structure and ground state.", "The gap in r²SCAN is typically 20 to 30% too narrow, by our tests."], "values": {"trapping_energy_eV": 0.0}, "structure": {"cell": {"a": 6.873}, "sites": [["Sr", "4a", 0.337, 0.337, 0.337], ["Mg", "4a", 0.652, 0.652, 0.652], ["Ni", "4a", 0.0612, 0.0612, 0.0612], ["H", "4a", 0.9279, 0.9279, 0.9279], ["H", "12b", 0.0398, 0.5816, 0.2337]], "relaxed_in": "r²SCAN", "starting_structure": "a measured one, of the deuterated compound, from the Crystallography Open Database"}, "ground_state": {"method": "r²SCAN", "program": "our DFT code", "energy_above_hull_meV_per_atom": 0, "magnetic_order": "none"}, "notes_on_the_results": {"notes": ["The supercell has 56 atoms, and its images lie 9.7 Å apart. In that cell, at one mean-value k-point, away from Γ, VASP relaxed three starting distortions with PBEsol, in which none bound the electron, and then the likeliest of them with r²SCAN. In r²SCAN, at that k-point, the undistorted cell's lowest empty orbital is 49% on Ni, 34% on Sr and 13% on Mg, counting only what lies within spheres about the atoms, which would miss much of it if it is s-like.", "No self-trapped electron was found. From the likeliest starting structure it spread too far to count as localised in both functionals, even when the forces that it exerts on the atoms were artificially increased. So the trapping energy is given as 0. A large polaron, wider than the cell, isn't ruled out.", "A starting distortion around a single atom was calculated for Ni, Sr and Mg, and for no other element. The ions of Ni are kept low-spin, and the method hasn't been tested on them."]}, "run_times": {"this_property": ["Our DFT code, r²SCAN single point (28 atoms, 32 k-points): 11 s on 4 vCPUs (Intel Xeon).", "Our DFT code, r²SCAN DFPT Γ-point phonons, permittivity and Born charges with their ground state (28 atoms, 54 k-points, further k-points of its own for the field's response): 38 s on 16 vCPUs (AMD EPYC)."]}}